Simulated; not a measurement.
{"formula": "Zr5Ru6Ga", "space_group": "Immm", "property": "Mössbauer parameters", "of": {"nucleus": "99Ru"}, "method": {"name": "r²SCAN", "program": "dft", "known_error": "In our tests its isomer shifts missed 11 measured ones by 0.06 mm/s on average, of a range of 1.9."}, "notes": ["The parameters are for atoms at rest. Velocities are for the γ ray of 89.4 keV. The coupling is eQVzz, for the excited level's tabulated quadrupole moment Q of +231 mb (Stone, IAEA, INDC(NDS)-0833, 2021). A site's number counts its element's sites in the structure's order.", "The isomer shift is against Ru metal, from the density at the nucleus by a straight line that is fitted to the measured shifts of 11 sites. Four of those are complex ions, which we calculated in salts of our own choice. We haven't compared this nucleus's calculated couplings with measured ones.", "Where the asymmetry is near 1, the signs and Vzz's axis say little."], "values": {"sites": {"Ru1": {"isomer_shift_mm_per_s": -0.24, "quadrupole_coupling_mm_per_s": 0.24, "Vzz_1e21_V_per_m2": 3.03, "asymmetry": 0.93, "Vzz_axis": "along c"}, "Ru2": {"isomer_shift_mm_per_s": -0.15, "quadrupole_coupling_mm_per_s": -0.19, "Vzz_1e21_V_per_m2": -2.51, "asymmetry": 0.24, "Vzz_axis": "along its bonds to Ga and Zr"}}, "mean_isomer_shift_mm_per_s": -0.18}, "structure": {"cell": {"a": 4.541, "b": 6.46, "c": 13.654}, "sites": [["Zr", "2a", 0, 0, 0], ["Zr", "4i", 0, 0, 0.3431], ["Zr", "4j", 0.5, 0, 0.1695], ["Ru", "4h", 0, 0.254, 0.5], ["Ru", "8l", 0, 0.2495, 0.1666], ["Ga", "2d", 0.5, 0, 0.5]], "relaxed_in": "r²SCAN", "starting_structure": "a guess, made by putting other elements into another crystal's structure, and relaxing or resizing it with learned potentials"}, "ground_state": {"method": "r²SCAN", "program": "dft", "energy_above_hull_meV_per_atom": 0, "magnetic_order": "none"}, "notes_on_the_results": {"notes": ["By Löwdin's projections, Ru1's d orbitals hold 7.47 electrons, and dxy + dx²−y² − (dxz + dyz)/2 − dz² is +0.02, with z along the axis of Vzz; Ru2's d orbitals hold 7.44 electrons, and dxy + dx²−y² − (dxz + dyz)/2 − dz² is −0.01, with z along the axis of Vzz. These counts move charge from anions to cations, so they compare only between sites with like neighbours, and to about 0.03 electron. A positive imbalance makes Vzz more positive, but uneven p orbitals, which aren't counted, often outweigh it."]}, "run_times": {"this_property": ["r²SCAN single point with electric field gradients, 2 runs (12 atoms): 11 s (480 k-points) and 21 s (960 k-points) on 16 vCPUs (AMD EPYC).", "r²SCAN single point (12 atoms, 480 k-points): 16 s on 16 vCPUs (AMD EPYC).", "Together these used 13 vCPU-minutes."]}}